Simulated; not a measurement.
{"formula": "Al2(PO4)(OH)3", "space_group": "C2/m", "property": "refractive index and optical absorption", "method": {"name": "r²SCAN by independent particles, moved to HSE06's gap, without excitons, local fields, phonons or spin–orbit coupling", "program": "dft", "known_error": "In our tests on 54 crystals with direct gaps over 1.2 eV, it missed the refractive index measured below the gap by 3% on average, while Abbe numbers were about a quarter too high, and absorption near the edge was often only half the measured."}, "notes": ["The onsets share the error of HSE06's gap. In our tests on 19 crystals other than halides to which it gave over 6 eV, HSE06 missed the measured gap, mostly an edge of absorption, by 0.65 eV on average, and was usually too narrow.", "The remaining notes are on the crystal's structure and ground state.", "The gap in r²SCAN is typically 20 to 30% too narrow, by our tests."], "values": {"refractive_index_at_long_wavelengths": 1.55, "electronic_permittivity": 2.41, "refractive_index_at_589_nm": 1.56, "refractive_index_at_589_nm_by_polarisation": {"along b": 1.55, "along a": 1.56, "perpendicular to the ab plane": 1.57}, "birefringence_at_long_wavelengths": 0.02, "birefringence_at_589_nm": 0.02, "abbe_number": 93, "onset_of_direct_absorption_at_1_per_μm_eV": 8.53, "onset_above_band_gap_eV": 1.13, "onset_of_direct_absorption_at_10_per_μm_eV": 9.23, "direct_absorption_at_589_nm_per_μm": 0, "efficiency_of_an_ideal_solar_cell_0.5_μm_thick_by_direct_absorption_percent": 0.0}, "measured": ["Measured: refractive index 1.576 (augelite, at 589 nm, single listed value).", "Measured: refractive index 1.576 (augelite, at 589 nm, biaxial).", "Measured: size of the birefringence 0.014 (augelite, single crystal, at 589 nm).", "Measured: size of the birefringence 0.017 (augelite)."], "structure": {"cell": {"a": 13.173, "b": 8.016, "c": 5.071, "beta": 112.35}, "sites": [["Al", "4g", 0, 0.1989, 0], ["Al", "4i", 0.1868, 0, 0.9735], ["H", "4i", 0.1309, 0, 0.3977], ["H", "8j", 0.1037, 0.2497, 0.6786], ["P", "4i", 0.3508, 0, 0.6226], ["O", "4i", 0.0864, 0, 0.1949], ["O", "4i", 0.2549, 0, 0.7244], ["O", "4i", 0.3028, 0, 0.2943], ["O", "8j", 0.0801, 0.3423, 0.2855], ["O", "8j", 0.105, 0.1813, 0.8367]], "relaxed_in": "r²SCAN", "starting_structure": "a calculated one from the Materials Project"}, "ground_state": {"method": "r²SCAN", "program": "dft", "energy_above_hull_meV_per_atom": 0, "magnetic_order": "none"}, "notes_on_the_results": {"notes": ["Every transition is moved up by 1.21 eV, which makes the least direct gap 7.40 eV, as in HSE06. That is also its band gap.", "The transition across r²SCAN's least direct gap, at Γ, is forbidden or nearly so: its Kane energy 2|p|²/m is under 0.01 eV. The first transition at that point whose mean Kane energy is 1 eV or more lies 1.14 eV higher.", "Direct absorption that is under 1 per μm, but can still matter in a thick piece, begins at the least direct gap of 7.40 eV.", "Some polarisation reaches 1 per μm at 8.51 eV, and at 8.75 eV all of them do, a spread of 0.24 eV. The first polarisation lies along a and the last nearly perpendicular to the ab plane, 81° apart.", "Up to 14 eV, the mean ε₂, smoothed, has a peak of 2.8 at 11.7 eV."]}, "run_times": {"this_property": ["HSE06 single point with band energies (26 atoms, 30 k-points, bands at 4 k-points): 20 s on 16 vCPUs (AMD EPYC).", "r²SCAN single point with independent-particle optics, 2 runs (26 atoms, 72 k-points): 18 s (1 k-point for the optics, 45 empty bands) and 9.4 min (66 empty bands) on 4 vCPUs (AMD EPYC).", "Together these used 44 vCPU-minutes."]}}